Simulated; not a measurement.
{"formula": "WP4O12", "space_group": "C2/c", "property": "relaxed structure and formation energy", "method": {"name": "r²SCAN+U (U = 3 eV on W)", "program": "dft", "known_error": "On oxides and halides with a U in our tests, it missed measured formation enthalpies by 0.03 eV per atom and volumes by 1% on average. Its competing phases and elements may have used any of our builds. Put on one zero, their energies agreed within 0.13 meV per atom in nine of ten, but about one magnetic run in fifty ended in another state."}, "notes": ["The values with spin–orbit coupling rest on a further run, with no atom moved and the spins started along c. All the others leave it out.", "The hull is built from a list of measured and predicted phases of these elements, in the same method. Most of those were relaxed by a learned potential and then loosely by DFT, which in a few left the potential's cell as it was.", "The energies of the metals with a U, and of O₂, F₂ and Cl₂, each have a shift that is fitted to measured formation enthalpies.", "A label such as P1 counts that element's sites, in the structure's order.", "The formation energy is relative to W's fitted energy, black P (measured enthalpies usually start from red P or else from white P, which lies higher) and O₂'s fitted energy.", "The formation energy isn't corrected for spin–orbit coupling.", "The gap in r²SCAN+U may be too narrow, but a U on Mo or W can also open a gap in a crystal that is really a metal.", "The magnetic orders were compared without spin–orbit coupling, which is strong on W, and can change which is lowest.", "r²SCAN+U can choose the wrong magnetic order, or give one to a crystal that really has none."], "caution": "Some of these results are doubtful; see the notes after them.", "values": {"formation_energy_eV_per_atom": -2.255, "energy_above_hull_meV_per_atom": 34, "band_gap_eV": 2.32, "gap_is_direct": false, "least_direct_gap_eV": 2.33, "density_g_per_cm3": 3.79, "volume_Å3_per_atom": 12.89, "magnetic_order": "antiferromagnetic", "kind_of_order_is_decided_in_this_method": true, "net_moment_μB_per_formula_unit": 0.0, "band_gap_with_spin_orbit_eV": 2.29, "dimensions_of_bonding": 3, "is_polar": false, "nearest_neighbours_Å": {"P–O": 1.44, "W–O": 2.0}, "neighbours": {"W": "6 O (2 at 2.00, 2 at 2.03 and 2 at 2.09 Å) [WO₆ octahedron, angles 86 to 94°]", "P1 and P2": "4 O at 1.44 to 1.64 Å", "O1": "1 P at 1.44 Å", "O2 and O4": "2 P at 1.58 to 1.64 Å (131 to 135° apart)", "O3, O5 and O6": "1 P at 1.50 to 1.54 Å and 1 W at 2.00 to 2.09 Å (P–O–W 130 to 148°)"}, "lowest_mixture_of_other_formulas": [{"formula": "WP2O7", "space_group": "P2_1", "share_of_atoms": 0.588, "formation_energy_eV_per_atom": -2.334, "structure_is_from": "the Materials Project"}, {"formula": "P2O5", "space_group": "Pnma", "share_of_atoms": 0.412, "formation_energy_eV_per_atom": -2.224, "structure_is_from": "the Materials Project"}], "energy_above_that_mixture_meV_per_atom": 34}, "structure": {"cell": {"a": 11.96, "b": 8.332, "c": 9.968, "beta": 118.09}, "sites": [["W", "4c", 0.25, 0.25, 0], ["P", "8f", -0.0128, 0.2385, 0.0251], ["P", "8f", 0.1798, 0.002, 0.6995], ["O", "8f", 0.0379, 0.3806, 0.4108], ["O", "8f", 0.0536, 0.0956, 0.1508], ["O", "8f", 0.0654, 0.245, 0.9394], ["O", "8f", 0.1428, 0.1495, 0.5875], ["O", "8f", 0.2224, 0.0611, 0.8586], ["O", "8f", 0.2255, 0.4023, 0.8216]], "relaxed_in": "r²SCAN+U (U = 3 eV on W)", "before_relaxation": {"source": "a calculated one from the Materials Project", "space_group": "C2/c", "cell": {"a": 12.783, "b": 8.386, "c": 10.149, "beta": 117.44}, "sites": [["W", "4c", 0.25, 0.25, 0], ["P", "8f", 0.005, 0.243, 0.0315], ["P", "8f", 0.1733, 0.0168, 0.6852], ["O", "8f", 0.0091, 0.3853, 0.3969], ["O", "8f", 0.0636, 0.095, 0.1519], ["O", "8f", 0.0742, 0.2437, 0.9398], ["O", "8f", 0.1228, 0.1664, 0.5778], ["O", "8f", 0.2228, 0.0731, 0.844], ["O", "8f", 0.2385, 0.4318, 0.8503]]}}, "notes_on_the_results": {"notes": ["DFT reaches this structure both by itself and after a learned potential has taken the relaxation's first steps. No distortion of lower symmetry was looked for, except any that an order of spins or orbitals brings, so the crystal may be unstable against one.", "The lowest orders that were compared lie within 1 meV per magnetic atom of each other, so in this method the crystal would order only below about 10 K, if at all, unless other pairs of spins couple more strongly.", "Through its 6 O, W shares corners with 6 P. Through its 4 O, P1 shares corners with 1 W and 2 P (P–O–P 131 to 135°). Through its 4 O, P2 shares corners with 2 W and 2 P (P–O–P 131 to 135°).", "Another structure of this formula, one from the Materials Project in space group C2/c too but with its atoms arranged differently, lies 24 meV per atom below the crystal. That structure has a formation energy of −2.279 eV per atom and 13.7 Å³ per atom, and is listed with 34 atoms in its primitive cell. On its own mesh of k-points, that structure's gap is 2.3 eV in r²SCAN+U (a full calculation may find another magnetic order, and a gap that differs by about 1 eV).", "Occupations of the d shells' natural orbitals, out of 1 for each spin, with U = 3 eV on W: W, majority 0.98 × 2, 0.32, 0.28, 0.22 and minority 0.29, 0.27, 0.17, 0.13, 0.11.", "The electrons with a U may settle in several states, and this is the lowest that a search found in this cell.", "The band gap is indirect, from the zone-boundary point k = (0.5, 0.5, 0) to the zone-boundary point k = (0.5, 0.5, −0.5). The least direct gap lies at the zone-boundary point k = (0.5, 0.5, −0.5). Here k is in the reciprocal axes of the conventional cell."]}, "run_times": {"relaxation_and_ground_state": ["The learned potential PET-MAD, first guess at the structure, which DFT may not use (34 atoms): 27 s on 4 vCPUs (AMD EPYC).", "r²SCAN+U single point, 23 runs (spin-polarised): from 10 s (34 atoms, 30 k-points, light settings) to 49 s (34 atoms, 100 k-points) on 16 vCPUs, summing to 8.8 min.", "r²SCAN+U single point (34 atoms, 30 k-points, light settings): 19 s on 4 vCPUs (AMD EPYC).", "r²SCAN+U search for the lowest filling of the orbitals, 3 runs (34 atoms, 9 k-points, spin-polarised, light settings): 35 s to 6.0 min each on 4 vCPUs (AMD EPYC), summing to 11 min.", "r²SCAN+U relaxation, 5 runs (34 atoms, spin-polarised): from 12 s (16 k-points, 2 steps) to 42 s (30 k-points, 9 steps) on 16 vCPUs, summing to 2.2 min.", "r²SCAN+U single point with band energies, 3 runs (34 atoms, spin-polarised): from 15 s (16 k-points, bands at 16 k-points) to 1.9 min (100 k-points, bands at 118 k-points) on 16 vCPUs, summing to 3.4 min.", "r²SCAN+U+SOC single point with band energies (34 atoms, 16 k-points, bands at 16 k-points): 41 s on 16 vCPUs (AMD EPYC).", "Together these used 4.8 vCPU-hours."]}}